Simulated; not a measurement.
{"formula": "Na3TiF6", "space_group": "P2_1/c", "property": "refractive index and optical absorption", "method": {"name": "r²SCAN+U by independent particles, moved to HSE06's gap, without excitons, local fields, phonons or spin–orbit coupling", "program": "dft", "known_error": "We have no test on magnets, and in our tests on 54 other crystals with direct gaps over 1.2 eV, it missed the refractive index measured below the gap by 3% on average."}, "notes": ["In a magnet one shift for all transitions is crude, and those within an ion's own shell, which colour many such crystals, are missing.", "The onsets share the error of HSE06's gap. In our tests on 44 magnetic insulators of 3d metals, HSE06 missed the measured gap, mostly an edge of absorption, by 0.7 eV on average, and was usually too wide.", "The remaining notes are on the crystal's structure and ground state.", "In our tests on five chlorides and bromides, the gap in r²SCAN with a U was up to 1.5 eV too narrow. We have tested no fluoride, whose gap may be several eV too narrow.", "r²SCAN+U can choose the wrong magnetic order, or give one to a crystal that really has none.", "A U can give moments to a compound with one d electron that really has none, as it does the metal SrVO₃, and VO₂, whose ions really pair."], "caution": "The crystal's structure or ground state is in some doubt; see the notes after the results.", "values": {"refractive_index_at_long_wavelengths": 1.41, "electronic_permittivity": 2.0, "refractive_index_at_589_nm": 1.42, "refractive_index_at_589_nm_by_polarisation": {"along c": 1.41, "along b": 1.42, "perpendicular to the bc plane": 1.43}, "birefringence_at_long_wavelengths": 0.01, "birefringence_at_589_nm": 0.011, "abbe_number": 75, "onset_of_direct_absorption_at_1_per_μm_eV": 8.1, "onset_above_band_gap_eV": 4.74, "onset_of_direct_absorption_at_10_per_μm_eV": 8.24, "direct_absorption_at_589_nm_per_μm": 0, "efficiency_of_an_ideal_solar_cell_0.5_μm_thick_by_direct_absorption_percent": 0.1}, "measured": ["Measured: refractive index 1.382 (powder, at 589 nm, least principal value, optical microscopy).", "Measured: refractive index 1.387 (powder, at 589 nm, greatest principal value, optical microscopy)."], "structure": {"cell": {"a": 5.527, "b": 5.71, "c": 9.615, "beta": 123.78}, "sites": [["Na", "2a", 0, 0, 0], ["Na", "4e", 0.2265, 0.0605, 0.7417], ["Ti", "2d", 0.5, 0, 0.5], ["F", "4e", 0.1471, 0.1768, 0.443], ["F", "4e", 0.2563, 0.7202, 0.4246], ["F", "4e", 0.3923, 0.0635, 0.2668]], "relaxed_in": "r²SCAN+U (U = 1.4 eV on Ti)", "starting_structure": "a calculated one from the Materials Project"}, "ground_state": {"method": "r²SCAN+U", "program": "dft", "energy_above_hull_meV_per_atom": 0, "magnetic_order": "ferromagnetic", "kind_of_order_is_decided_in_this_method": false}, "notes_on_the_results": {"notes": ["Every transition is moved up by 1.30 eV, which makes the least direct gap 3.37 eV, as in HSE06. That is also its band gap, to within 0.02 eV.", "The transition across r²SCAN+U's least direct gap, at Γ, is forbidden or nearly so: its Kane energy 2|p|²/m is under 0.01 eV. No transition at that point up to 3.0 eV higher has a mean Kane energy of 1 eV.", "Direct absorption that is under 1 per μm, but can still matter in a thick piece, begins at the least direct gap of 3.37 eV.", "The polarisations' onsets lie close together: their spread, from where one reaches 1 per μm to where all do, is 0.03 eV.", "Up to 10 eV, the mean ε₂, smoothed by 0.1 eV, has peaks of 1.0 at 8.8 eV and 1.1 at 9.4 eV.", "The remaining notes are on the crystal's structure and ground state.", "The magnetic order is undecided, since the lowest states are too close to rank with confidence."]}, "run_times": {"this_property": ["HSE06 single point with band energies (20 atoms, 36 k-points, bands at 6 k-points, spin-polarised): 62 s on 16 vCPUs (AMD EPYC).", "r²SCAN+U single point with independent-particle optics (20 atoms, 168 k-points, 149 bands, k·p interpolation between the k-points, spin-polarised): 42 s on 16 vCPUs (Intel Xeon).", "r²SCAN+U single point with independent-particle optics (20 atoms, 168 k-points, 1 k-point for the optics, 38 empty bands, spin-polarised): 30 s on 16 vCPUs (AMD EPYC).", "Together these used 36 vCPU-minutes."]}}